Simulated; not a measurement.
{"formula": "Mg2Cd3TeS4", "space_group": "I-4m2", "property": "point defect", "of": {"defect": "Cd vacancy", "site": ["Cd", "4e", 0, 0, 0.1875]}, "method": {"name": "HSE06 supercell at one k-point, with the atoms held where r²SCAN+rVV10 left them after a search in PBEsol, and corrected for its size", "program": "VASP 6.6.1, with our DFT code for the band gap and the permittivities, and pydefect 0.10.1 for the correction", "known_error": "This sort of defect wasn't checked systematically, but donors' levels deeper than 0.1 eV were 0.3 eV from measured ones on average, and anion vacancies' 0.5 eV; it binds localised holes less deeply than our study in r²SCAN, by up to 2 eV in the widest gaps."}, "notes": ["Charges from +2 to −2 were calculated, in a supercell of 90 atoms whose images lie 12.6 Å apart. There, at one mean-value k-point, away from Γ, VASP relaxed 29 defect structures with PBEsol, and then, with r²SCAN+rVV10, the best at each charge that the defect held. A relaxation stops, often at its first step in the second functional, once it is predicted to gain under 4 meV more in the first or 8 meV in the second, and that gain is counted. One that runs out of steps may have up to 50 meV left. The size correction (after Kumagai and Oba) uses a static permittivity of 8.2 to 8.3 by axis. Of two sites it is on the one that is lowest at a charge of −2, by 0.57 eV in PBEsol. Its other charges were started only there, and on another site its levels may differ.", "At a charge of 0 or above, the vacancy's holes can bond the anions around it in many ways. So further starting structures brought those anions together, or moved one towards the empty site. The most promising new structures, if any, were also relaxed in r²SCAN+rVV10, and count where it finds them clearly lower. A still lower one isn't ruled out.", "The remaining notes are on the crystal's structure and ground state.", "The gap in r²SCAN+rVV10 is typically 20 to 30% too narrow, by our tests."], "caution": "Some of these results are doubtful; see the notes after them.", "values": {"host_band_gap_eV": 1.77, "stable_charges": null, "transition_levels": [{"charges": "+2/-1", "above_valence_band_eV": null, "below_conduction_band_eV": null}, {"charges": "-1/-2", "above_valence_band_eV": 1.07, "below_conduction_band_eV": 0.7}]}, "structure": {"cell": {"a": 4.211, "c": 28.906}, "sites": [["Mg", "4e", 0, 0, 0.4066], ["Cd", "2a", 0, 0, 0], ["Cd", "4e", 0, 0, 0.1875], ["Te", "2c", 0, 0.5, 0.25], ["S", "4f", 0, 0.5, 0.0495], ["S", "4f", 0, 0.5, 0.6375]], "relaxed_in": "r²SCAN+rVV10", "starting_structure": "a calculated one, made by putting other elements into a structure from the Materials Project or the Crystallography Open Database and relaxing it with the learned potential PET-OMat"}, "ground_state": {"method": "r²SCAN+rVV10", "program": "our DFT code", "energy_above_hull_meV_per_atom": 51, "magnetic_order": "none"}, "notes_on_the_results": {"notes": ["VASP then ran HSE06 on four of the defect's structures and on the perfect cell, with the atoms held. Those are the states that were stable in r²SCAN or might become so, and the hybrid hasn't tested any other charge. The valence-band top is the perfect cell's highest level, moved by r²SCAN's step from its k-point to the true top, and the gap of 1.8 eV is HSE06's by our DFT code. These values leave out spin–orbit coupling, which narrows the ground state's gap by 0.09 eV.", "As the Fermi level rises through the gap, the defect's charge seems to go from +2 to −1, then −2. (+2/−1) isn't settled: at a charge of 0, a further hole may well be held like the one before it, but this method can't show by how much. The charge of +2 may not be stable at all, since the state at a charge of 0 may lie lower. (−1/−2) lies 1.07 eV above the valence-band top and 0.70 eV below the conduction-band bottom.", "Counting from the valence-band top, the study from r²SCAN+rVV10's energies, in the same gap, has (0/−1) not settled; (−1/−2) at 1.27 eV. That study's energy at a charge of −1 isn't plain r²SCAN's, whose self-interaction tends to spread a carrier. The trapped hole's energy is taken from its orbital, as calculated in the same structure without that carrier.", "At a charge of −2, its 2 nearest S (at first 2.55 Å away) move about 0.05 Å inwards, and its 2 nearest Te (at first 2.77 Å away) move about 0.35 Å inwards. At a charge of −1, with one unpaired electron and 75% of the atoms' spin on two Te, its 2 nearest S (at first 2.55 Å away) move about 0.1 Å inwards, and its 2 nearest Te (at first 2.77 Å away) move about 0.4 Å inwards. At a charge of +2, one Te atom nearby moves 3.2 Å, into the empty site, and then has 2 S at 2.64 Å and 1 Te at 2.90 Å.", "With self-interaction taken out, the study in r²SCAN traps a hole 1.27 eV from the valence-band top, at a charge of −1. Methods can differ by half an eV or more on such a carrier, even on one structure.", "These further numbers aren't settled. By HSE06's own states, at +2, −1 and −2, (+2/−1) lies 0.18 eV above the valence-band top.", "At a charge of +2 it has in effect become Te on Cd's site beside a vacancy of Te. No barrier to that change was calculated, so a plain vacancy may persist, with other levels. Only the nearest neighbours are listed, so longer bonds may be left out."]}, "run_times": {"this_property": ["Our DFT code, r²SCAN single point, 2 runs (10 atoms): 8 s (49 k-points) and 33 s (243 k-points) on 4 vCPUs (Intel Xeon).", "Our DFT code, r²SCAN single point with band energies, 2 runs (10 atoms, 49 k-points): 5 s (bands at 8 k-points) and 15 s (bands at 34 k-points) on 4 vCPUs (AMD EPYC).", "Our DFT code, HSE06 single point with band energies (10 atoms, 81 k-points, bands at 1 k-point): 97 s on 16 vCPUs (AMD EPYC).", "Our DFT code, r²SCAN single point with band energies (10 atoms, 81 k-points, bands at 4 k-points): 11 s on 4 vCPUs (AMD EPYC).", "Our DFT code, r²SCAN DFPT Γ-point phonons, permittivity and Born charges with their ground state (10 atoms, 81 k-points, 200-point k-mesh for the density and further k-points of its own for the field's response): 67 s on 16 vCPUs (AMD EPYC).", "pydefect, finite-size charge corrections, 38 runs: 2 to 6 s each on 4 vCPUs (AMD EPYC), summing to 1.8 min.", "Its runs, timed or not, include those on the perfect crystal, and the semilocal search for the defect's structures."]}}